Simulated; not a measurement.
{"formula": "YMn2AlO2(BO3)2", "space_group": "Pc", "property": "altermagnetism and spin splitting", "method": {"name": "r²SCAN+U (U = 1.7 eV on Mn)", "program": "dft", "known_error": "Its classing of a given order agreed with a second analysis for all 137 antiferromagnets in our tests, so it is as sure as the calculated order and structure."}, "notes": ["The remaining notes are on the crystal's structure and ground state.", "In our tests on oxides of divalent Mn or Ni, the gap in r²SCAN with a U was mostly too narrow, by up to 1.8 eV.", "r²SCAN+U can choose the wrong magnetic order, or give one to a crystal that really has none."], "values": {"is_altermagnet": false, "largest_spin_moment_within_a_sphere_μB": 4.29, "best_other_order_less_best_altermagnet_meV_per_magnetic_atom": -4.4}, "structure": {"cell": {"a": 3.327, "b": 9.801, "c": 9.854, "beta": 109.53}, "sites": [["Y", "2a", 0, 0.1423, 0], ["Mn", "2a", 0.2496, 0.351, 0.7603], ["Mn", "2a", 0.4121, 0.1703, 0.4029], ["Al", "2a", 0.696, 0.3692, 0.1635], ["B", "2a", 0.7157, 0.0631, 0.715], ["B", "2a", 0.8731, 0.4184, 0.4607], ["O", "2a", 0.2206, 0.2799, 0.2042], ["O", "2a", 0.4816, 0.2845, 0.9839], ["O", "2a", 0.5765, 0.0143, 0.5765], ["O", "2a", 0.7416, 0.1998, 0.7512], ["O", "2a", 0.7665, 0.4829, 0.3273], ["O", "2a", 0.84, 0.0278, 0.3278], ["O", "2a", 0.8663, 0.4806, 0.5855], ["O", "2a", 0.9913, 0.2844, 0.4755]], "relaxed_in": "r²SCAN+U (U = 1.7 eV on Mn)", "starting_structure": "a calculated one from the Materials Project"}, "ground_state": {"method": "r²SCAN+U", "program": "dft", "energy_above_hull_meV_per_atom": 67, "magnetic_order": "antiferromagnetic"}, "notes_on_the_results": {"notes": ["In the calculated order, spins are opposed in all of the Mn1–Mn1 pairs at 3.33 Å and in all of the Mn2–Mn2 pairs at 3.33 Å. An element's sites are numbered as they come in the structure. The real crystal's pattern can be another.", "It isn't an altermagnet, since a translation takes one spin's atoms to the other's, which makes the two spins' bands the same at every k-point. Of the orders that were searched, the best altermagnet lies 4.4 meV per Mn higher. That compares the best order of each sort on the structure and k-points of the search's rougher runs, and so leaves out what each gains by relaxing."]}}